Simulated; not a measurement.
{"formula": "Sr2Rh3AgBi4", "space_group": "P-4m2", "property": "relaxed structure and formation energy", "method": {"name": "r²SCAN+rVV10", "program": "dft"}, "notes": ["A learned potential took the relaxation's first steps, and DFT finished it. No distortion of lower symmetry was looked for, except any that an order of spins or orbitals brings, so the crystal may be unstable against one.", "The values with spin–orbit coupling rest on a further run, with no atom moved. All the others leave it out. In our tests on four compounds of Pb, formation energies lay 0.12 eV per atom below measured enthalpies on average without the coupling, and 0.03 below with it.", "The hull is built from a list of measured and predicted phases of these elements, in the same method. Most of those were relaxed by a learned potential and then loosely by DFT, which in a few left the potential's cell as it was.", "In our tests the cohesive energies of 22 transition metals missed by 0.4 eV per atom on average, and a compound carries its elements' errors in proportion.", "Without spin–orbit coupling, which lowers free atoms of Tl, Pb, Bi and Po, the cohesive energy is too high.", "The states at the Fermi level are averaged over about 0.1 eV.", "A label such as Rh1 counts that element's sites, in the structure's order.", "The formation energy is relative to fcc Sr (ferromagnetic in r²SCAN+rVV10, unlike the real metal; the moments lower that metal by about 8 meV per Sr atom), fcc Rh, fcc Ag and rhombohedral Bi.", "Our list of phases has no other structure of this formula, so none was compared."], "values": {"formation_energy_eV_per_atom": -0.42, "energy_above_hull_meV_per_atom": 81, "cohesive_energy_eV_per_atom": 3.89, "band_gap_eV": 0.0, "states_at_fermi_level_per_eV_per_atom": 0.66, "unenhanced_sommerfeld_coefficient_mJ_per_K2_per_mol_of_atoms": 1.56, "density_g_per_cm3": 9.63, "volume_Å3_per_atom": 24.62, "magnetic_order": "none", "formation_energy_with_spin_orbit_eV_per_atom": -0.376, "band_gap_with_spin_orbit_eV": 0.0, "states_at_fermi_level_with_spin_orbit_per_eV_per_atom": 0.67, "dimensions_of_bonding": 3, "is_polar": false, "nearest_neighbours_Å": {"Rh–Bi": 2.65, "Ag–Bi": 2.79, "Sr–Rh": 3.56}, "neighbours": {"Sr": "6 Rh (2 at 3.56 and 4 at 3.69 Å), 2 Ag at 3.56 Å and 8 Bi (4 at 3.60 and 4 at 3.62 Å) [1 more Bi at 4.06 Å]", "Rh1": "4 Bi at 2.79 Å, 4 Ag at 3.39 Å and 4 Sr at 3.56 Å", "Rh2": "5 Bi (1 at 2.65 and 4 at 2.71 Å) and 4 Sr at 3.69 Å", "Ag": "4 Bi at 2.79 Å, 4 Rh at 3.39 Å and 4 Sr at 3.56 Å", "Bi1 and Bi2": "4 Rh at 2.71 Å, 4 Bi at 3.39 Å and 4 Sr at 3.62 Å", "Bi3": "3 Rh (1 at 2.65 and 2 at 2.79 Å), 2 Ag at 2.79 Å and 4 Sr at 3.60 Å [1 more Sr at 4.06 Å]"}, "lowest_mixture_of_other_formulas": [{"formula": "RhBi", "space_group": "P6_3/mmc", "share_of_atoms": 0.45, "formation_energy_eV_per_atom": -0.202, "structure_is_from": "the Materials Project"}, {"formula": "SrAgBi", "space_group": "P6_3/mmc", "share_of_atoms": 0.3, "formation_energy_eV_per_atom": -0.714, "structure_is_from": "the Materials Project"}, {"formula": "Sr4Bi3", "space_group": "Pbam", "share_of_atoms": 0.175, "formation_energy_eV_per_atom": -1.121, "structure_is_by_analogy": true}, {"formula": "Rh", "share_of_atoms": 0.075}], "energy_above_that_mixture_meV_per_atom": 81}, "structure": {"cell": {"a": 4.8, "c": 10.689}, "sites": [["Sr", "2g", 0, 0.5, 0.2466], ["Rh", "1a", 0, 0, 0], ["Rh", "2g", 0, 0.5, 0.6188], ["Ag", "1b", 0.5, 0.5, 0], ["Bi", "1c", 0.5, 0.5, 0.5], ["Bi", "1d", 0, 0, 0.5], ["Bi", "2g", 0, 0.5, 0.8665]], "relaxed_in": "r²SCAN+rVV10", "before_relaxation": {"source": "a calculated one from the Alexandria database", "space_group": "P-4m2", "cell": {"a": 4.834, "c": 10.974}, "sites": [["Sr", "2g", 0, 0.5, 0.2451], ["Rh", "1a", 0, 0, 0], ["Rh", "2g", 0, 0.5, 0.6215], ["Ag", "1b", 0.5, 0.5, 0], ["Bi", "1c", 0.5, 0.5, 0.5], ["Bi", "1d", 0, 0, 0.5], ["Bi", "2g", 0, 0.5, 0.8659]]}}, "notes_on_the_results": {"notes": ["The Sr₄Bi₃ in the mixture lies 22 meV per atom below a measured form, which is in space group I-43d (COD 4344124).", "No lower state came from starting with parallel or opposed spins."], "on_the_method": {"known_error": "On compounds with a large volume per atom in our tests, it missed measured formation enthalpies by 0.06 eV per atom and volumes by 1.7% on average. Its competing phases and elements may have used any of our builds. Put on one zero, their energies agreed within 0.13 meV per atom in nine of ten, but about one magnetic run in fifty ended in another state."}}, "run_times": {"relaxation_and_ground_state": ["The learned potential PET-MAD, first guess at the structure, which DFT may not use (10 atoms): 21 s on 4 vCPUs (AMD EPYC).", "r²SCAN+rVV10 single point, 6 runs (10 atoms): from 12 s (128 k-points, light settings) to 23 s (384 k-points) on 4 vCPUs (AMD EPYC), summing to 1.9 min.", "r²SCAN+rVV10 single point, 3 runs (20 atoms, 64 k-points, spin-polarised, light settings): 19 to 25 s each on 16 vCPUs (AMD EPYC), summing to 68 s.", "r²SCAN+rVV10 relaxation (10 atoms, 144 k-points, 5 steps): 9 s on 16 vCPUs (AMD EPYC).", "r²SCAN+rVV10 single point with band energies (10 atoms, 192 k-points, bands at 93 k-points): 16 s on 16 vCPUs (AMD EPYC).", "r²SCAN+rVV10 single point with density of states (10 atoms, 72 k-points, 576-point k-mesh for the density of states): 14 s on 16 vCPUs (AMD EPYC).", "r²SCAN+rVV10+SOC single point with density of states (10 atoms, 72 k-points, 576-point k-mesh for the density of states): 36 s on 16 vCPUs (AMD EPYC).", "Together these used 47 vCPU-minutes."]}}